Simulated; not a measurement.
{"material": "amorphous SiO₂/largely crystalline HfO₂ with an oxide layer of 50% In and 50% Th", "family": "dipole layers between amorphous silica and largely crystalline hafnia", "design": {"dopant": "Th", "codopant": "In", "share": 50}, "added_cations_1e14_per_cm2": {"In": 3.63, "Th": 3.63}, "method": "Learned potentials made this structure. NEP89 quenched the two films, and PET-MAD relaxed them, and then, with every mass set to 25 u, melted the middle of the stack at 5000 K, held it at 3200 K for 4.5 ps, cooled it to 1400 K in 9 ps and then to 100 K, and relaxed it. r²SCAN in our DFT code at 500 eV (PAW, Γ point, dipole correction) then relaxed it for up to 12 steps, towards 0.12 eV/Å. Atoms tagged 0 stayed where the potentials put them, and those tagged 2 moved as one body. The undoped stacks' and crystalline oxides' values were calculated beforehand in our DFT code, with the same PAW files. A threshold shift is the vacuum step of a blank, which is the same stack with a layer of HfO₂, less this stack's.", "check_against_measurements": {"summary": "This method missed its check against measured shifts twice. At first, against the stack with no layer, only three of La, Al, Y, Mg and Sc had the right sign, where four were asked. The blank was brought in after that, and Ti, Ta, Sr and three lanthanides were tried, the last with Y standing in for them in the melt. Differences between layers were then 0.32 V off (root mean square), where 0.25 was allowed and predicting no change gives 0.44. Against the blank, ten of the 11 shifts were too negative, and two of the three measured as positive weren't reproduced. The most negative shift was about twice the largest reported for it, and for the four new elements with negative measured shifts, differences were no better than predicting none. So the check supports a large change's direction, and not its size. Most measured doses are unknown, and two values are inferred from abstracts. The other elements, and the gap, thickness and energy, are unchecked.", "properties": {"threshold shift": {"bar": "missed, with differences between layers 0.32 V off, where 0.25 was allowed and predicting no change gives 0.44, and two of three measured positive shifts not reproduced", "least_change_taken_as_resolved": "0.75 V"}}}, "limits": "There is no silicon channel, gate metal or fixed charge, and the layer was put at the interface by hand. The potentials have no explicit long-range electrostatics. PET-MAD's energies favour large dipoles more than r²SCAN's do, so it probably exaggerates differences between layers. The slab's free faces can set its gap. The melt's height is fixed by an assumed volume for each oxide, which the added thickness mostly repeats.", "zero_of_the_shifts": "The blank only adds HfO₂ to HfO₂, which should shift nothing, yet its vacuum step lies 0.26 ± 0.05 V from that of the stack with no layer, for an unknown cause. So the zero of these shifts is unsure by about that much, and those from the blank were mostly more negative than the measured ones. This layer's mean shift is negative from the blank and positive from the stack with no layer, so the calculation doesn't show which way it moves a threshold.", "cells": 126, "threshold_shift_V": {"mean": -0.2, "standard_error": 0.065}, "added_thickness_angstrom": {"mean": 2.784, "standard_error": 0.024}, "slab_gap_r2SCAN_plus_HSE06_opening_eV": {"mean": 4.358, "standard_error": 0.04}, "energy_per_cation_from_crystalline_oxide_eV": {"mean": 0.509, "standard_error": 0.034}, "single_cells_shifts_V": [0.11, -1.17, -0.29, -1.82, -0.12, 1.48, -0.15, -0.38, -0.52, 0.02, -0.95, 0.99, -0.62, -0.76, 0.45, 1.09, -0.79, 0.66, 0.82, -0.99, -2.02, -0.63, -0.62, -0.85, 1.27, 0.45, -0.48, -0.25, -0.02, 0.32, -0.06, 0.32, -0.64, -0.24, 0.5, 0.04, -0.86, -0.21, 0.36, 0.8, -1.09, 0.42, 0.1, 0.3, -0.69, 0.1, -0.22, 0.2, -0.3, 0.47, 0.16, 0.09, -0.76, 0.41, -1.32, -0.53, -1.03, -0.54, 0.06, 0.2, 0.66, -0.5, -0.11, -0.17, -0.68, 1.0, -0.57, -0.68, -1.11, -0.44, 0.67, -0.09, -0.02, 0.25, 0.2, -0.04, 0.31, -0.69, -0.92, -0.09, -0.79, 0.29, 0.08, -0.68, 1.18, 1.43, -2.1, -0.96, -1.1, 0.34, -0.2, -1.99, -1.72, 0.78, -1.4, -1.56, -0.33, -1.08, -1.16, 0.05, 0.26, 1.18, 0.58, -0.75, -0.46, -0.04, 0.89, -0.03, -0.5, -1.08, -0.3, -0.72, -0.33, -0.06, -0.23, -0.15, 0.51, -0.06, -0.55, 0.63, 0.83, 0.41, -0.98, -0.61, 0.36, -0.27], "report": "Means over 126 cells, each ± its standard error. Learned potentials melted, quenched and relaxed them, and r²SCAN relaxed their middles further.\nLeft out: 2 because the gap was under 0.2 eV.\nThreshold shift from the blank: −0.20 ± 0.07 V. Single cells scatter by 0.73 V, with quartiles of −0.68, −0.16 and +0.31 V.\nThat is a dipole of −0.07 ± 0.02 D for each added cation, counted positive where the hafnia's side is positive.\nFrom the stack with no layer, the shift would be +0.06 ± 0.07 V. The check against measurements didn't settle which zero is better. The two zeros give opposite signs here.\nFormal ionic charges on the same atoms, with no electronic screening, would give −0.14 ± 0.35 V from the blank.\nIn 4 of the cells, HSE06 at fixed atoms moves the shift by −0.04 ± 0.01 V. That isn't included.\nNo measured shift was compared for In.\nNo measured shift was compared for Th.\nIn: effective coordination number 4.6, with In–O bonds of 2.12 Å. Of its oxygens, 43% also bind Si and 53% Hf. Its depths have a standard deviation of 2.1 Å.\nTh: effective coordination number 5.6, with Th–O bonds of 2.34 Å. Of its oxygens, 37% also bind Si and 59% Hf. Its depths have a standard deviation of 2.0 Å.\nAgainst the stack with no layer, Si–O–Si bridges change by −3.0 ± 0.2 a cell, and oxygens on just one Si by +6.0 ± 0.4. Against the blank, whose HfO₂ itself opens about two bridges, they change by −1.0 ± 0.2 and +2.0 ± 0.4.\nThickness added to the stack with no layer: +2.78 ± 0.02 Å. The melt was held 2.88 Å taller, by an assumed 39.7 Å³ for each added cation with its oxygen, so this thickness mostly repeats an input.\nGap of the whole slab: 4.36 ± 0.04 eV, against 5.10 in the blank. It is r²SCAN's mean of 3.28 eV, plus the 1.08 eV that HSE06 adds in 4 of the cells.\nIn r²SCAN the highest filled state lies 94% on O, with 30% in the two unmelted outer layers. In r²SCAN the lowest empty state lies 54% on O, 30% on In, 8% on Hf, with 8% in the two unmelted outer layers. A state's shares are as our DFT code divides it among the atoms, and another division would give other shares.\nEnergy to take in a cation from In₂O₃ (space group 206, relaxed in r²SCAN in VASP) and ThO₂ (space group 225, relaxed in r²SCAN in VASP): +0.51 ± 0.03 eV. It includes what the fast quench leaves in the glass.\nr²SCAN's root mean square force on the melted atoms was 0.20 eV/Å before it relaxed them. The largest force left in a cell has a median of 0.10 eV/Å, and is at most 1.78.", "run_times": ["melt and quench of 2 cells with the learned potential PET-MAD, 64 runs (166 atoms): 2,127 to 7,478 s each on 4 vCPUs (AMD EPYC, Intel Xeon).", "r²SCAN relaxation in our DFT code, 128 runs (166 atoms): 109 to 1,569 s each on 16 vCPUs (AMD EPYC, Intel Xeon).", "HSE06 single point in our DFT code, 4 runs (166 atoms): 486 to 1,029 s each on 16 vCPUs (AMD EPYC, Intel Xeon)."]}